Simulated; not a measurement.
{"title": "Selective deposition: H₂ [hydrogen] on what WF₆ [tungsten hexafluoride] leaves on a disordered RuO₂ layer on Ru(0001), with 3.8 OH per nm² (a model of ruthenium's native oxide)", "notation": "A star marks what is bound to the surface. Where an atom is called the face's, it may be the fragment's.", "series": [{"series": "Selective deposition: H₂ [hydrogen] on what WF₆ [tungsten hexafluoride] leaves on each surface", "what_changes": "the surface"}, {"series": "Selective deposition: H₂ [hydrogen] on what each precursor leaves on a disordered RuO₂ layer on Ru(0001), with 3.8 OH per nm² (a model of ruthenium's native oxide)", "what_changes": "the precursor"}, {"series": "Selective deposition: each co-reactant on what WF₆ [tungsten hexafluoride] leaves on a disordered RuO₂ layer on Ru(0001), with 3.8 OH per nm² (a model of ruthenium's native oxide)", "what_changes": "the co-reactant"}], "method": {"slab": "The slab has 3 atomic layers of the metal, of which the lowest is held at the bulk's places, under 16 formula units of RuO₂ that a learned potential cooled from 1400 K. r²SCAN+rVV10 chose the places of three split water molecules, and then relaxed shaken forms and the potential's annealed ones, until 60 further shakes gained under 0.02 eV. It carries the product of the fastest first reaction that was found, WF₆ → WF₅* + F*, with further changes of bonds, and then HF leaves to the gas, taking the face's H with it. For this record DFT relaxed all but the 25 held atoms of the slab's 137 (Ru₉₁WH₅O₃₅F₅), in a periodic cell of 13.49 by 13.49 Å at 120° (1.57 nm²) that is 27.5 Å high.", "dft": "Plane-wave PAW DFT, with a cutoff of 570 eV (around which the plane waves fade out), the single k-point (0.25, 0.25), Gaussian smearing of 0.2 eV and a dipole correction. Each gas is one molecule in a box, at the same cutoff. Structures were converged on r²SCAN+rVV10's own forces, to 0.03 eV/Å unless a doubt says otherwise, by our optimiser, in which a learned potential only chooses the next point. Each energy is then a single point with a search for lower electronic states, magnetic ones included. The values in optB88-vdW, rev-vdW-DF2 and RPBE are such single points on r²SCAN+rVV10's structures, and not those methods' own minima or saddles. RPBE has no dispersion term, so can put a state that dispersion binds, as it does a large adsorbed molecule, far too high.", "search_for_poses": "The bound state is the lowest unreacted one that the searches for reactions met, so only places near the reacting sites were tried.", "search_for_reactions": "The sorts of reaction were chosen by rule, from the molecule's groups and the face's sites. Each was searched with the potential PET-MAD (PET-MAD-S 1.6, learned from r²SCAN without spin), with D3(BJ) added, from many docked starts at a few sites of each kind, by climbing from half-made bonds and by driving them. DFT followed the likeliest paths of the likeliest sorts, going by their tops and by how firmly their products are held. A product is its own path's, and a lower one may lie at another site. A saddle has a negative curvature in DFT, and was followed down on both sides. No barrier was searched for between the gas, the bound state and a path's own start. A lower path, or another reaction altogether, may exist.", "warnings": "The optimiser's points go through the program's interface for dynamics, which can warn of a trajectory's energy whenever the search jumps to an unrelated structure. A real change of electronic state at a given structure shows against its single point, and is then listed as a doubt.", "states": "All of these are r²SCAN+rVV10's, unless a key names another method. An atom's number is its place in the cell, and a bonded neighbour is any atom within about 1.3 times the sum of the covalent radii, which at a saddle can be a mere contact. Energies count from the surface before the step, with any arriving gas far away. An imaginary wavenumber is from DFT's curvature along a direction that the optimiser's model gave, so its size is a lower limit. Atoms' moments are Hirshfeld's. Where a molecule has no bound empty level, its LUMO is a state of its box. A d band's centre is taken from 10 eV below the Fermi level to 5 eV above. The dipole is the whole cell's, and is positive where its positive end is on top. Lists of vibrations hold the other atoms still, and so can give a smaller imaginary one. Positions are those of the molecule and the atoms that hold it, with the vacuum along +z."}, "known_errors": ["This method's transition states missed our check against measurements: r²SCAN+rVV10 put 18 of 19, mostly of small molecules on silicon and metals, lower against the gas than experiments do, and was off by 0.38 eV on average (76% of their mean size, or 3.7 decades in a rate at 250 °C), and rev-vdW-DF2 by 0.30 eV (59%). A second check judged r²SCAN+rVV10's mean errors by pass marks that we fixed beforehand. Its measurements are mostly of small molecules, and its desorptions mostly of weakly bound ones, near 200 K. The 55 free-energy barriers to desorption from metals were 22% off, mostly too high, which passes, but is no better than guessing one value for all (rev-vdW-DF2 was 30% off, mostly too low, and misses). Without Au and Ag r²SCAN+rVV10's error is 32%, which would miss. The 31 on bare oxides and graphite were 18% off, which passes (rev-vdW-DF2 was 29% off, and misses). The 20 prefactors of desorption were 1.5 decades off, mostly too high, which only just passes, but is no better than guessing one value for all. The 16 free-energy barriers to a first reaction on metals were 26% off, mostly too low, which misses (rev-vdW-DF2 was 26% off, mostly too low, and misses). The 14 free-energy barriers to a layer's decomposition on metals were 51% off, mostly too high, which misses, and is no better than guessing one value for all (rev-vdW-DF2 was 50% off, and misses). The worst was four times too high, in a perfect layer that left its fragments no free site, and 3 more layers gave no value. The 10 chances that a precursor reacts at a collision were 4.2 decades off, too high in 8, which misses, and is no better than guessing one value for all (rev-vdW-DF2 was 4.0 decades off, too high in 8, and misses). About half of those references are our estimates from the dose that saturates a face, whereas the calculation is for its best site. The 12 chances that H₂ or CH₄ reacts at a collision with a metal were 1.6 decades off, too high in 12, which passes (rev-vdW-DF2 was 1.0 decades off, too high in 10, and passes). The 43 full layers' densities were 27% off, which misses. On metals the outcome was right for 42 of 43 molecules that react on heating, and 18 of 27 that leave whole, which misses. Another 5 of its slowest cases hadn't ended. No rate was checked for a precursor of Mo, Ru or Hf, on a native oxide, or for any precursor on a layer.", "In r²SCAN+rVV10, 39 bound states moved by 0.02 eV on average (1% of the binding), and by 0.2 eV at most. The tops of 34 fastest reactions moved by 0.11 eV (11% of the barrier): four were lower by 0.1 to 0.5 eV, and three were higher, the worst by 0.8 and 1.2 eV. Once a slower reaction's top fell by 0.5 eV, which made it the fastest. Both searches share their potentials and their rules for sites, so they can miss the same path.", "Outside the rates, energies are electronic ones, extrapolated to no smearing, with no zero-point, thermal or entropy terms and no spin–orbit coupling. They hold for this slab and coverage, and the slab's size wasn't varied for this case.", "The face is one ideal slab, without steps, defects or impurities other than any that its description names, and it carries one such molecule in each cell.", "These are calculated steps on ideal slabs, and no forecast of whether or where a film grows, even where the methods agree. A rule that we built on such steps called 22 of 50 published cases of selective deposition rightly (44%), where always saying “no selectivity” gets 25."], "doubts": ["The fragment is taken as given. By r²SCAN+rVV10 at 250 °C and 10 Pa it forms at 10^4.1 s⁻¹ for each site. That first reaction has doubts of its own."], "binding": {"value": {"quantity": "adsorption energy, which is negative where it binds. With its sign turned it's the barrier to desorption, if none lies in the way of adsorption", "eV": {"r²SCAN+rVV10": -0.09, "optB88-vdW": -0.09, "rev-vdW-DF2": -0.07, "RPBE": 0.12}, "agreement": "The slab's 3 methods with dispersion agree on the sign, and span 0.02 eV, about a value near zero. RPBE, without dispersion, has the opposite sign to r²SCAN+rVV10."}, "held_by": "no bond or hydrogen bond, going by distances", "shortest_distances_Å": {"its H to the face's O": 2.42}, "states": {"the surface alone": {"bonded_neighbours_Å": {"Ru109": "O114 1.91, O119 1.93, O78 2.04, O84 2.07, Ru75 2.55, Ru74 2.77, Ru69 2.78", "O116": "Ru100 1.91, Ru103 1.94"}, "bader_charges_e": {"Ru109": 1.21, "O116": -0.8}, "moments_muB": {"cell": -1.5, "Ru109": -0.01, "O116": -0.19}, "work_function_eV": 5.93, "d_band_centres_from_the_fermi_level_eV": {"Ru109": -1.79}, "cell's_moment_by_method_muB": {"r²SCAN+rVV10": 1.5, "rev-vdW-DF2": 0.0, "optB88-vdW": 0.2, "RPBE": 0.4}, "dipole_e_Å": -0.57}, "the free molecule": {"bonded_neighbours_Å": {"H138": "H139 0.74", "H139": "H138 0.74"}, "bader_charges_e": {"H138": 0.0, "H139": 0.0}, "homo_lumo_gap_eV": {"r²SCAN+rVV10": 10.91}}, "the bound molecule": {"bonded_neighbours_Å": {"Ru109": "O114 1.91, O119 1.93, O78 2.04, O84 2.07, Ru75 2.56, Ru74 2.77, Ru69 2.78", "O116": "Ru100 1.91, Ru103 1.94", "H138": "H139 0.75", "H139": "H138 0.75"}, "bader_charges_e": {"Ru109": 1.21, "O116": -0.81, "H138": 0.0, "H139": 0.01, "sum over the atoms from the gas": 0.01}, "moments_muB": {"cell": -1.51, "Ru109": -0.01, "O116": -0.19, "H138": 0.0, "H139": 0.0}, "work_function_eV": 5.92, "dipole_e_Å": -0.57}}, "vibrations": {"method": "r²SCAN+rVV10, harmonic, with imaginary wavenumbers written as negative", "moving_atoms": "H2", "zero_point_energy_less_the_reactants_eV": 0.07, "wavenumbers_per_cm": [4350, 387, 289, 239, 145, 106]}, "positions_Å": "Ru69 -8.05 7.69 10.14; Ru74 -5.30 7.80 10.13; Ru75 -6.68 10.25 10.06; O78 -8.50 9.90 12.22; O84 -5.01 7.76 12.12; Ru100 -7.65 5.97 13.49; Ru103 -5.19 5.95 13.24; Ru109 -6.72 8.92 12.24; O114 -7.78 7.34 12.03; O116 -6.34 7.10 14.29; O119 -5.51 10.30 12.84; H138 -7.67 9.72 15.31; H139 -7.30 9.07 15.32"}, "notes_on_the_binding": ["In optB88-vdW the atoms' moments differ much from r²SCAN+rVV10's in the surface alone and the bound molecule.", "In rev-vdW-DF2 the atoms' moments differ much from r²SCAN+rVV10's in the surface alone and the bound molecule.", "In RPBE the atoms' moments differ much from r²SCAN+rVV10's in the surface alone and the bound molecule."], "reactions": [{"sort": "transfer of its hydrogen to the fragment's F", "equation": "WF₅* + H₂ → WHF₄* + HF", "reacting_bonds": {"where_the_path's_search_began": "at the grafted W, with the molecule's hydrogen going straight to the F", "bonds_to_form": ["H139–F134", "W132–H138"], "bonds_to_break": ["H138–H139"], "bonds_free_to_break_or_stay": ["Ru88–F134", "W132–F134"]}, "outcome": "Two saddles were found on the path.", "values": [{"quantity": "barrier, from the bound molecule to the highest saddle", "eV": {"r²SCAN+rVV10": 1.72, "optB88-vdW": 1.61, "rev-vdW-DF2": 1.53, "RPBE": 1.25}, "agreement": "The slab's 3 methods with dispersion span 0.19 eV, or 11% of r²SCAN+rVV10's value."}, {"quantity": "energy of the highest saddle, from the reactants apart", "eV": {"r²SCAN+rVV10": 1.62, "optB88-vdW": 1.52, "rev-vdW-DF2": 1.46, "RPBE": 1.36}, "agreement": "The slab's 3 methods with dispersion agree on the sign, and span 0.16 eV, or 10% of r²SCAN+rVV10's value. RPBE, without dispersion, has the same sign as r²SCAN+rVV10."}, {"quantity": "energy of the path's last minimum, from the reactants apart. It lies near or above the products apart, and no barrier between the two is known", "eV": {"r²SCAN+rVV10": 1.51, "optB88-vdW": 1.43, "rev-vdW-DF2": 1.37, "RPBE": 1.24}, "agreement": "The slab's 3 methods with dispersion agree on the sign, and span 0.14 eV, or 9% of r²SCAN+rVV10's value. RPBE, without dispersion, has the same sign as r²SCAN+rVV10."}, {"quantity": "reaction energy with the by-product in the gas, from the reactants apart", "eV": {"r²SCAN+rVV10": 1.18, "optB88-vdW": 1.09, "rev-vdW-DF2": 0.99, "RPBE": 0.82}, "agreement": "The slab's 3 methods with dispersion agree on the sign, and span 0.19 eV, or 16% of r²SCAN+rVV10's value. RPBE, without dispersion, has the same sign as r²SCAN+rVV10."}], "notes": ["Where two minima follow each other on the path, the saddle between them wasn't located. They can differ in conformation or in bonding.", "In optB88-vdW the atoms' moments differ much from r²SCAN+rVV10's in the surface before the step, the path's start, saddle 1, saddle 2, the path's end and the surface after the step.", "In rev-vdW-DF2 the atoms' moments differ much from r²SCAN+rVV10's in the surface before the step, the path's start, saddle 1, saddle 2, the path's end and the surface after the step.", "In RPBE the atoms' moments differ much from r²SCAN+rVV10's in the surface before the step, the path's start, saddle 1, saddle 2, the path's end and the surface after the step."], "states": [{"state": "the path's start", "is": "a minimum", "energy_eV": -0.09, "lengths_Å": {"H139–F134": 4.53, "W132–H138": 4.99, "H138–H139": 0.75, "Ru88–F134": 2.27, "W132–F134": 1.95}, "bonded_neighbours_Å": {"Ru88": "O120 1.92, O98 1.97, O119 2.00, O92 2.08, F134 2.27, Ru55 2.54, Ru51 2.66, Ru56 2.68", "W132": "O127 1.76, F133 1.83, F136 1.84, F135 1.89, F137 1.92, F134 1.95", "F134": "W132 1.95, Ru88 2.27", "H138": "H139 0.75", "H139": "H138 0.75"}, "bader_charges_e": {"Ru88": 1.24, "W132": 3.35, "F134": -0.69, "H138": 0.0, "H139": 0.01, "sum over the atoms from the gas": 0.01}, "moments_muB": {"cell": -1.51, "Ru88": -0.39, "W132": 0.0, "F134": 0.0, "H138": 0.0, "H139": 0.0}, "work_function_eV": 5.92, "dipole_e_Å": -0.57}, {"state": "saddle 1", "is": "a saddle", "energy_eV": 1.58, "lengths_Å": {"H139–F134": 1.81, "W132–H138": 2.26, "H138–H139": 0.76, "Ru88–F134": 1.98, "W132–F134": 3.06}, "angles_deg": {"H138–H139–F134": 170, "Ru88–F134–H139": 167, "W132–F134–H139": 49, "H139–H138–W132": 84, "F134–W132–H138": 55}, "imaginary_wavenumber_per_cm": 65, "bonded_neighbours_Å": {"Ru88": "O120 1.93, O98 1.96, O119 2.03, O92 2.09, F134 1.98, Ru55 2.56, Ru51 2.70, Ru56 2.71", "W132": "O127 1.75, F133 1.81, F136 1.83, F137 1.84, F135 1.90", "F134": "Ru88 1.98", "H138": "H139 0.76", "H139": "H138 0.76"}, "bader_charges_e": {"Ru88": 1.39, "W132": 3.25, "F134": -0.68, "H138": -0.04, "H139": 0.1}, "moments_muB": {"cell": -2.04, "Ru88": -0.29, "W132": 0.0, "F134": -0.01, "H138": 0.0, "H139": 0.0}, "work_function_eV": 5.68, "dipole_e_Å": -0.36}, {"state": "intermediate 1", "is": "a minimum", "energy_eV": 1.51, "lengths_Å": {"H139–F134": 1.73, "W132–H138": 2.13, "H138–H139": 0.78, "Ru88–F134": 1.98, "W132–F134": 3.24}}, {"state": "intermediate 2", "is": "a minimum", "energy_eV": 1.59, "lengths_Å": {"H139–F134": 1.66, "W132–H138": 2.09, "H138–H139": 0.78, "Ru88–F134": 1.98, "W132–F134": 3.25}}, {"state": "saddle 2", "is": "a saddle", "energy_eV": 1.62, "lengths_Å": {"H139–F134": 1.31, "W132–H138": 1.92, "H138–H139": 0.87, "Ru88–F134": 2.07, "W132–F134": 3.26}, "angles_deg": {"H138–H139–F134": 170, "Ru88–F134–H139": 138, "W132–F134–H139": 32, "H139–H138–W132": 101, "F134–W132–H138": 40}, "imaginary_wavenumber_per_cm": 245, "bonded_neighbours_Å": {"Ru88": "O120 1.92, O98 1.97, O119 2.03, O92 2.08, F134 2.07, Ru55 2.57, Ru51 2.69, Ru56 2.70", "W132": "O127 1.76, F133 1.83, F136 1.84, F137 1.85, F135 1.89, H138 1.92", "F134": "Ru88 2.07", "H138": "H139 0.87, W132 1.92", "H139": "H138 0.87"}, "bader_charges_e": {"Ru88": 1.34, "W132": 3.24, "F134": -0.69, "H138": -0.33, "H139": 0.42}, "moments_muB": {"cell": -2.07, "Ru88": -0.43, "W132": 0.0, "F134": -0.01, "H138": 0.0, "H139": 0.0}, "work_function_eV": 5.96, "dipole_e_Å": -0.61}, {"state": "the path's end", "is": "a minimum", "energy_eV": 1.51, "lengths_Å": {"H139–F134": 1.03, "W132–H138": 1.81, "H138–H139": 1.15, "Ru88–F134": 2.29, "W132–F134": 3.36}, "bonded_neighbours_Å": {"Ru88": "O120 1.91, O98 1.97, O119 2.01, O92 2.06, F134 2.29, Ru55 2.57, Ru56 2.70, Ru51 2.72", "W132": "O127 1.78, H138 1.81, F136 1.85, F137 1.85, F133 1.86, F135 1.88", "F134": "H139 1.03, Ru88 2.29", "H138": "W132 1.81", "H139": "F134 1.03"}, "bader_charges_e": {"Ru88": 1.28, "W132": 3.22, "F134": -0.73, "H138": -0.43, "H139": 0.62}, "moments_muB": {"cell": -2.02, "Ru88": -0.67, "W132": 0.0, "F134": -0.01, "H138": 0.0, "H139": 0.0}, "work_function_eV": 6.21, "dipole_e_Å": -0.82}, {"state": "the surface after the step", "is": "a minimum", "lengths_Å": {"W132–H138": 1.83}, "bonded_neighbours_Å": {"Ru88": "H138 1.70, O120 1.94, O98 1.96, O119 2.02, O92 2.08, Ru55 2.57, Ru56 2.73, Ru51 2.74", "W132": "O127 1.75, H138 1.83, F133 1.84, F137 1.85, F136 1.85, F135 1.91", "H138": "Ru88 1.70, W132 1.83"}, "bader_charges_e": {"Ru88": 1.17, "W132": 3.19, "H138": -0.35}, "moments_muB": {"cell": -1.19, "Ru88": -0.01, "W132": 0.0, "H138": 0.0}, "work_function_eV": 5.76, "cell's_moment_by_method_muB": {"r²SCAN+rVV10": 1.2, "rev-vdW-DF2": 0.0, "optB88-vdW": 0.3, "RPBE": 0.5}, "dipole_e_Å": -0.43, "other_bonds_since_the_reactants": "Ru88–H138 formed"}, {"state": "the leaving gas", "is": "a molecule of HF", "lengths_Å": {"H139–F134": 0.92}, "bonded_neighbours_Å": {"F134": "H139 0.92", "H139": "F134 0.92"}, "bader_charges_e": {"F134": -0.72, "H139": 0.72}, "homo_lumo_gap_eV": {"r²SCAN+rVV10": 9.74}}], "vibrations_at_its_top": {"method": "r²SCAN+rVV10, harmonic, with imaginary wavenumbers written as negative", "moving_atoms": "H2F", "zero_point_energy_less_the_reactants_eV": 0.13, "wavenumbers_per_cm": [2554, 1531, 1029, 1022, 527, 452, 260, 135, -152]}, "positions_Å": {"saddle 2": "Ru88 -4.02 11.50 12.23; O127 -1.23 11.44 14.54; W132 -1.50 11.67 16.26; F133 0.02 10.87 16.90; F134 -4.09 11.72 14.29; F135 -2.17 12.00 18.00; F136 -0.89 13.41 16.32; F137 -2.66 10.23 16.32; H138 -3.05 12.73 15.91; H139 -3.39 12.31 15.22", "the surface after the step": "Ru88 -4.02 11.43 12.25; O127 -1.51 11.50 14.41; W132 -2.93 11.72 15.40; F133 -2.29 12.20 17.06; F135 -4.79 11.73 15.86; F136 -3.32 13.45 14.85; F137 -3.06 9.92 15.82; H138 -3.78 11.10 13.90"}}], "rates": {"about": "Rates are by transition-state theory, from each named method's energies on r²SCAN+rVV10's structures, with a value for each temperature. The spread is the range of the methods' logarithms. rev-vdW-DF2 and optB88-vdW are close kin, so their agreement shows little. Gases are ideal, with their translation, rigid rotation, symmetry number and spin. Calculated vibrations are r²SCAN+rVV10's harmonic ones, of the whole molecule and of the surface's light atoms that it engages. A small imaginary one counts as real, and any under 50 cm⁻¹ is raised to that. Every site is taken to cover 0.2 nm², to match the calculated one, to ignore its neighbours and to trap each molecule that strikes it while it's empty. Desorption follows from that by detailed balance. “At once” marks a constant over kT/h, about 10¹³ s⁻¹, where this theory fails and no spread is given. A reaction's rate is how fast an unreacted site is converted for good, if that were its only reaction. A product can fall back until its by-product leaves, or until a further step uses it up, which is assumed to take a second. Only the time that a site spends unreacted is counted, so a rate can exceed that step's. The rate includes the wait for a molecule, so it can't exceed the collisions, and methods that all reach that limit may still differ on the barrier. Tunnelling, other conformers and a weakly bound molecule's free gliding are left out, so the spread isn't the whole error. These are single steps on an ideal face, and not rates of growth.", "celsius": [150, 250, 350, 450], "gas_pressure_Pa": 10, "log10_collisions_with_a_site_per_second": [5.3, 5.2, 5.2, 5.1], "the_whole_molecule": {"vibrations": "calculated", "entropy_of_adsorption_J_per_mol_K_at_250_C_and_1_bar": -82, "desorption": {"log10_rate_constant_per_second": {"r²SCAN+rVV10": ["at once", "at once", "at once", "at once"], "rev-vdW-DF2": ["at once", "at once", "at once", "at once"], "optB88-vdW": ["at once", "at once", "at once", "at once"]}}, "log10_share_of_sites_taken_if_it_did_not_react": {"r²SCAN+rVV10": [-8.0, -8.0, -8.1, -8.1], "rev-vdW-DF2": [-8.3, -8.3, -8.3, -8.3], "optB88-vdW": [-8.0, -8.1, -8.1, -8.1], "spread": [0.3, 0.3, 0.2, 0.2]}}, "reactions": [{"equation": "WF₅* + H₂ → WHF₄* + HF", "vibrations": "calculated", "over_its_transition_state_from_the_bound_molecule": {"log10_prefactor_per_second_at_250_C": 10.9, "arrhenius_activation_energy_eV_at_250_C": {"r²SCAN+rVV10": 1.71, "rev-vdW-DF2": 1.52, "optB88-vdW": 1.6}, "log10_rate_constant_per_second": {"r²SCAN+rVV10": [-9.5, -5.6, -2.9, -1.0], "rev-vdW-DF2": [-7.2, -3.7, -1.4, 0.3], "optB88-vdW": [-8.2, -4.6, -2.1, -0.3], "spread": [2.3, 1.9, 1.5, 1.3]}}, "log10_reverse_rate_constant_per_second": {"r²SCAN+rVV10": [11.9, 12.1, 12.3, 12.4], "rev-vdW-DF2": [12.2, 12.3, 12.5, 12.5], "optB88-vdW": [12.2, 12.4, 12.5, 12.5], "spread": [0.3, 0.3, 0.2, 0.1]}, "log10_chance_that_a_colliding_molecule_reacts_before_it_leaves": {"r²SCAN+rVV10": [-22.7, -18.8, -16.2, -14.2], "rev-vdW-DF2": [-20.8, -17.3, -14.9, -13.1], "optB88-vdW": [-21.5, -17.8, -15.3, -13.5], "spread": [1.9, 1.5, 1.3, 1.1]}, "log10_rate_per_site_per_second": {"r²SCAN+rVV10": [-17.4, -13.6, -11.0, -9.1], "rev-vdW-DF2": [-15.5, -12.0, -9.7, -8.0], "optB88-vdW": [-16.2, -12.6, -10.2, -8.4], "spread": [1.9, 1.6, 1.3, 1.1]}}]}, "notes_on_the_results": {"doubts": ["This is one patch of 1.6 nm², whose sites differ from each other and from other patches', and it has many forms of much the same energy. Its thickness and oxygen content were set, and not calculated. In r²SCAN+rVV10 some of its Ru have weak moments, which weren't checked against a measurement."]}, "run_times": ["a run of the DFT code that needed more memory, 15 runs (137 to 139 atoms): 1,314 to 3,122 s each on 16 vCPUs (AMD EPYC, Intel Xeon).", "r²SCAN+rVV10 relaxation, with the learned potential PET-MAD choosing the steps, 7 runs (137 to 139 atoms): 1,101 to 2,801 s each on 32 vCPUs (AMD EPYC, Intel Xeon).", "r²SCAN+rVV10 single point, with a search for lower electronic states, 13 runs (137 to 139 atoms): 1,187 to 2,705 s each on 16 vCPUs (AMD EPYC, Intel Xeon).", "r²SCAN+rVV10 relaxation of a molecule in the DFT code, with the learned potential PET-MAD choosing the steps, 2 runs (2 atoms): 11 to 13 s each on 8 vCPUs (AMD EPYC, Intel Xeon).", "r²SCAN+rVV10 single point of a molecule in the DFT code, with a search for lower electronic states, 2 runs (2 atoms): 14 to 19 s each on 8 vCPUs (AMD EPYC, Intel Xeon).", "search for the step's paths with the learned potential PET-MAD and D3(BJ) (139 atoms): 2,779 s on 16 vCPUs (AMD EPYC).", "r²SCAN+rVV10 search for saddles and their ends in the DFT code, with the learned potential PET-MAD choosing the steps, 2 runs (139 atoms): 8,936 to 18,130 s each on 32 vCPUs (AMD EPYC).", "anneals by molecular dynamics, and relaxations with a learned potential, and not DFT (137 atoms): 18 s on one shared H100.", "rev-vdW-DF2 single point of a molecule in the DFT code, with a search for lower electronic states, 2 runs (2 atoms): 11 to 21 s each on 8 vCPUs (AMD EPYC, Intel Xeon).", "optB88-vdW single point of a molecule in the DFT code, with a search for lower electronic states, 2 runs (2 atoms): 9 to 22 s each on 8 vCPUs (AMD EPYC, Intel Xeon).", "RPBE single point of a molecule in the DFT code, with a search for lower electronic states, 2 runs (2 atoms): 6 to 14 s each on 8 vCPUs (AMD EPYC, Intel Xeon).", "rev-vdW-DF2 single point, with a search for lower electronic states (137 atoms): 614 s on 16 vCPUs (AMD EPYC).", "optB88-vdW single point, with a search for lower electronic states (137 atoms): 904 s on 16 vCPUs (AMD EPYC).", "RPBE single point, with a search for lower electronic states (137 atoms): 594 s on 16 vCPUs (AMD EPYC).", "rev-vdW-DF2 single points on 5 structures in the DFT code, with a search for lower electronic states (139 atoms): 3,185 s on 16 vCPUs (AMD EPYC).", "optB88-vdW single points on 5 structures in the DFT code, with a search for lower electronic states (139 atoms): 3,971 s on 16 vCPUs (AMD EPYC).", "RPBE single points on 5 structures in the DFT code, with a search for lower electronic states (139 atoms): 3,086 s on 16 vCPUs (AMD EPYC).", "r²SCAN+rVV10 force constants by finite differences in the DFT code, 6 runs (137 to 139 atoms): 1,089 to 2,140 s each on 32 vCPUs (AMD EPYC, Intel Xeon).", "r²SCAN+rVV10 force constants by finite differences in the DFT code, 2 runs (2 atoms): 23 to 34 s each on 8 vCPUs (AMD EPYC)."]}